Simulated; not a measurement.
{"formula": "Fe4ZnC", "space_group": "C2/c", "property": "relaxed structure and formation energy", "method": {"name": "r²SCAN", "program": "dft", "known_error": "On magnetic metals in our tests, it missed measured formation enthalpies by 0.08 eV per atom and volumes by 2% on average. Its competing phases and elements may have used any of our builds. Put on one zero, their energies agreed within 0.13 meV per atom in nine of ten, but about one magnetic run in fifty ended in another state."}, "notes": ["A learned potential took the relaxation's first steps, and DFT finished it. No distortion of lower symmetry was looked for, except any that an order of spins or orbitals brings, so the crystal may be unstable against one.", "The hull is built from a list of measured and predicted phases of these elements, in the same method. Most of those were relaxed by a learned potential and then loosely by DFT, which in a few left the potential's cell as it was.", "In our tests the cohesive energies of 22 transition metals missed by 0.4 eV per atom on average, and a compound carries its elements' errors in proportion.", "The states at the Fermi level are averaged over about 0.1 eV.", "A label such as Fe1 counts that element's sites, in the structure's order.", "Our list of phases has no other structure of this formula, so none was compared.", "r²SCAN puts the magnetic metals Cr, Fe and Co too low in energy beside many of their compounds, so one that has been made can seem unstable, most of all where that element is among its competing phases. In our tests, the formation energies of CoSb, Co₂P, Zr₂Co, HfCo₂, FeGe, FeSi and Cr₃Si lay about 0.1 to 0.2 eV per atom above measured ones, but those of Pt's alloys with Cr or Fe (CrPt₃, FePt, FePt₃ and Fe₃Pt) lay about as far below.", "r²SCAN can give a metal moments that are too large, or that the real one lacks, and can choose the wrong order."], "values": {"formation_energy_eV_per_atom": 0.113, "energy_above_hull_meV_per_atom": 120, "cohesive_energy_eV_per_atom": 4.51, "band_gap_eV": 0.0, "states_at_fermi_level_per_eV_per_atom": 0.59, "unenhanced_sommerfeld_coefficient_mJ_per_K2_per_mol_of_atoms": 1.4, "density_g_per_cm3": 7.58, "volume_Å3_per_atom": 10.98, "magnetic_order": "ferromagnetic", "kind_of_order_is_decided_in_this_method": true, "net_moment_μB_per_formula_unit": 9.45, "dimensions_of_bonding": 3, "is_polar": false, "nearest_neighbours_Å": {"Fe–C": 1.91, "Fe–Zn": 2.56}, "neighbours": {"Fe1": "1 C at 1.96 Å, 9 Fe at 2.48 to 2.80 Å and 3 Zn (1 at 2.62, 1 at 2.68 and 1 at 2.71 Å)", "Fe2": "2 C at 1.91 and 1.93 Å (126° apart), 10 Fe at 2.45 to 2.80 Å and 2 Zn at 2.56 and 2.70 Å", "Zn": "10 Fe at 2.56 to 2.71 Å and 2 Zn at 2.58 Å [anticuboctahedron]", "C": "6 Fe (2 at 1.91, 2 at 1.93 and 2 at 1.96 Å) [CFe₆ octahedron]"}, "lowest_mixture_of_other_formulas": [{"formula": "Fe", "share_of_atoms": 0.593}, {"formula": "Fe4Zn9", "space_group": "I-43m", "share_of_atoms": 0.241, "formation_energy_eV_per_atom": -0.031, "structure_is_from": "the Materials Project"}, {"formula": "C", "share_of_atoms": 0.167}], "energy_above_that_mixture_meV_per_atom": 120}, "structure": {"cell": {"a": 11.842, "b": 4.66, "c": 4.981, "beta": 106.51}, "sites": [["Fe", "8f", 0.097, 0.0704, 0.9716], ["Fe", "8f", 0.1974, 0.3977, 0.6283], ["Zn", "4e", 0, 0.4259, 0.25], ["C", "4c", 0.25, 0.25, 0]], "relaxed_in": "r²SCAN", "before_relaxation": {"source": "a calculated one from the Alexandria database", "space_group": "C2/c", "cell": {"a": 11.652, "b": 4.622, "c": 5.108, "beta": 107.15}, "sites": [["Fe", "8f", 0.0939, 0.0803, 0.9524], ["Fe", "8f", 0.2005, 0.4043, 0.6377], ["Zn", "4e", 0, 0.413, 0.25], ["C", "4c", 0.25, 0.25, 0]]}}, "notes_on_the_results": {"notes": ["The formation energy is relative to ferromagnetic bcc Fe, hcp Zn and graphite."]}, "run_times": {"relaxation_and_ground_state": ["The learned potential PET-OMat, first guess at the structure, which DFT may not use (12 atoms): 7 s on 4 vCPUs (Intel Xeon).", "r²SCAN single point, 2 runs (12 atoms): 15 s (75 k-points, spin-polarised) and 21 s (360 k-points, light settings) on 4 vCPUs.", "r²SCAN single point, 25 runs (spin-polarised): from 11 s (12 atoms, 360 k-points, light settings) to 40 s (24 atoms, 360 k-points) on 16 vCPUs (AMD EPYC), summing to 8.0 min.", "r²SCAN relaxation, 3 runs (spin-polarised): from 37 s (24 atoms, 168 k-points, 7 steps) to 49 s (12 atoms, 320 k-points, 11 steps) on 16 vCPUs (AMD EPYC), summing to 2.2 min.", "r²SCAN single point with band energies, 2 runs (12 atoms, 768 k-points, bands at 253 k-points, spin-polarised): 35 to 37 s each on 16 vCPUs (AMD EPYC).", "Together these used 3.1 vCPU-hours."]}}